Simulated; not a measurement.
{"molecule": "WHCl5", "what": "The cross section and rate for the ionisation of pentachlorohydridotungsten by electrons, with its polarisability, in the gas", "formula": "HCl5W", "about": "Each species is calculated as one molecule in vacuum, in its lowest form found. Molecules are chosen to fill series, and some have never been made.", "series": ["The ions of WCl5X, in the gas", "The ions of WHX5, in the gas", "The ions of WH₆₋ₙClₙ, in the gas", "The ions of WHClₙ, in the gas"], "method": {"structure": "The lowest form found of the neutral, a singlet, from starts that the learned potential OrbMol-v2 proposed. It was relaxed in ωB97X-D3(BJ), in PySCF.", "cross_section": "The binary-encounter-Bethe (BEB) model of Kim and Rudd (Phys. Rev. A 50, 3954), a formula with no fitted constant, on the binding and kinetic energies of Hartree–Fock orbitals from PySCF 2.15.1. Those are in def2-TZVP. The level with the largest share (95%) of the orbital that ωB97X-D3(BJ)'s ion lacks is moved to ωB97M-V's vertical ionisation energy, as is any that lies above that, and the others keep Hartree–Fock's energies, which are often too deep. The rates depend strongly on those levels, so they're rougher than the peak. It's the total over all the ions that a collision gives, but leaves out excitation followed by autoionisation. Orbitals of like energies are listed together. Atoms beyond Ne have that basis uncontracted, and SBKJC core potentials, after Huo and Kim (Chem. Phys. Lett. 319, 576). Ionisation from those cores is left out.", "on_G₀W₀'s_levels": "The same sum, on ωB97X-D3(BJ)'s orbitals in that basis, with their binding energies from PySCF's G₀W₀ (density-fitted, by analytic continuation), and with no level moved. Each estimates a band of the photoelectron spectrum, without spin–orbit coupling, though beyond about 20 eV a real band often breaks up into satellites. Levels that DFT puts deeper than 40 eV only keep DFT's energies, and are marked so. A level's make-up is Löwdin's, in the free atoms' orbitals.", "dipole_and_polarisability": "ωB97M-V without its VV10 term, in PySCF, with all electrons in x2c-TZVPPall and diffuse functions. The polarisability is the electronic part alone, from the dipole in small static fields."}, "checks_against_measurements": ["On 1 measured peak cross section of a transition metal's compound, BEB on Hartree–Fock's levels is off by 0.30 Å² (2.0%), but that is too few to judge. BEB on G₀W₀'s levels is off by 9.7%.", "The rates, and the cross sections away from the peak, aren't checked.", "On 23 measured first photoelectron bands of transition metals' compounds (mostly closed shells), G₀W₀ is off by a mean of 0.25 eV (2.6%) and at most 0.7 eV, which passes the limit of 5% that was set beforehand. Their deeper levels aren't checked.", "On 16 measured polarisabilities (of hydrides, halides, three metallocenes and OsO4), ωB97M-V is off by a mean of 0.31 Å³ (3.6%), which passes the limit of 6% that was set beforehand, as do its trends. It had no case like this one, so this counts as unchecked."], "doubts": ["Some of these results are doubtful; see the notes after them."], "vertical_ionisation_energy_eV": {"ωB97M-V": 10.65, "PBE0-D3(BJ)": 10.3, "r²SCAN-D4": 10.04, "B2GP-PLYP-D3(BJ)": 10.64, "CCSD(T)": 10.53}, "Hartree–Fock_orbitals_[binding_eV,kinetic_eV,electrons]": [[11.8, 29.1, 2, "moved to the ionisation energy"], [11.9, 27.0, 2], [12.6, 25.6, 4], [13.0, 24.9, 6], [14.7, 22.9, 6], [15.7, 24.2, 4], [16.3, 26.9, 4], [16.8, 25.4, 2], [17.6, 23.4, 2], [29.9, 16.1, 6], [30.4, 16.0, 2], [31.1, 14.1, 2], [59.0, 50.3, 6], [99.6, 37.0, 2]], "BEB_cross_section_Å²": {"12 eV": 0.175, "15 eV": 1.76, "20 eV": 6.36, "30 eV": 12.8, "50 eV": 18.0, "70 eV": 19.0, "100 eV": 18.4, "200 eV": 14.5, "500 eV": 8.4, "1000 eV": 5.06}, "its_peak": {"eV": 73, "Å²": 19.0}, "BEB_rate_coefficient_for_Maxwellian_electrons_m³_per_s": {"kT = 2 eV": {"value": 2.5e-16, "with_the_methods'_highest_and_lowest_ionisation_energies": [2.5e-16, 2.9e-16]}, "kT = 3 eV": {"value": 2.7e-15, "with_the_methods'_highest_and_lowest_ionisation_energies": [2.7e-15, 2.9e-15]}, "kT = 5 eV": {"value": 2.1e-14, "with_the_methods'_highest_and_lowest_ionisation_energies": [2.1e-14, 2.2e-14]}, "kT = 10 eV": {"value": 1.2e-13, "with_the_methods'_highest_and_lowest_ionisation_energies": [1.2e-13, 1.3e-13]}}, "on_G₀W₀'s_levels": {"G₀W₀_levels_[binding_eV,kinetic_eV,electrons,make-up]": [[10.8, 28.4, 4, "86% Cl 3p"], [11.6, 25.8, 4, "98% Cl 3p"], [12.0, 25.1, 6, "99% Cl 3p"], [13.3, 22.4, 4, "94% Cl 3p"], [13.5, 24.7, 2, "93% Cl 3p"], [14.2, 25.4, 4, "70% Cl 3p, 27% W 5d"], [14.7, 27.2, 4, "64% Cl 3p, 30% W 5d"], [15.0, 26.6, 2, "60% Cl 3p, 29% W 5d"], [15.5, 22.4, 2, "43% Cl 3p, 22% H 1s"], [25.1, 16.2, 6, "92% Cl 3s"], [25.6, 16.0, 2, "90% Cl 3s"], [26.1, 14.2, 2, "80% Cl 3s"], [52.9, 50.2, 6, "98% W 5p", "DFT's"], [88.8, 37.4, 2, "97% W 5s", "DFT's"]], "BEB_cross_section_Å²": {"12 eV": 0.386, "15 eV": 3.11, "20 eV": 8.87, "30 eV": 16.1, "50 eV": 21.6, "70 eV": 22.4, "100 eV": 21.5, "200 eV": 16.6, "500 eV": 9.49, "1000 eV": 5.69}, "its_peak": {"eV": 68, "Å²": 22.5}, "BEB_rate_coefficient_for_Maxwellian_electrons_m³_per_s": {"kT = 2 eV": 4.3e-16, "kT = 3 eV": 4.2e-15, "kT = 5 eV": 3e-14, "kT = 10 eV": 1.6e-13}, "agreement": "Its first level, at 10.69 eV, is within 1% of ωB97M-V's vertical ionisation energy. Its peak is 18% above that on Hartree–Fock's levels, and its rate at kT = 3 eV is 54% above theirs."}, "in_ωB97M-V": {"dipole_moment_D": 0.89, "mean_polarisability_Å³": 18.2}, "atoms_in_ωB97X-D3(BJ)_Å": "W 0.000 0.000 0.000; H -1.458 0.733 0.259; Cl -1.490 -0.979 -1.439; Cl 0.322 2.218 0.159; Cl 1.802 -0.378 1.349; Cl 1.376 -0.091 -1.819; Cl -1.086 -1.239 1.593", "notes_on_the_results": {"doubts": ["In B2GP-PLYP-D3(BJ), WHCl5⁺ at the neutral's structure slid away from the electronic state that it started in."]}, "run_times": ["ωB97X-D3(BJ) relaxations of a neutral species, with its vibrations, and its single points in four functionals and with spin–orbit coupling, and its ions at that structure, its Hartree–Fock orbitals and its dipole in small fields, in PySCF (7 atoms): 1,269 s on 8 vCPUs (AMD EPYC).", "ωB97X-D3(BJ) single points of a neutral and its cation, with the neutral's Hartree–Fock orbitals and G0W0 levels, in PySCF (7 atoms): 72 s on 8 vCPUs (AMD EPYC)."]}